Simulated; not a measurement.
{"formula": "Na3Tb2TmS6", "space_group": "C2/m", "property": "relaxed structure and formation energy", "method": {"name": "r²SCAN", "program": "our DFT code", "known_error": "On compounds of trivalent lanthanides with 4f in the core in our tests, it missed measured volumes by 1.5% and five formation enthalpies by 0.1 eV per atom on average. Its competing phases and elements may have used any of our builds. Put on one zero, their energies agreed within 0.13 meV per atom in nine of ten, but about one magnetic run in fifty ended in another state."}, "notes": ["A learned potential took the relaxation's first steps, and DFT finished it. No distortion of lower symmetry was looked for, except any that an order of spins or orbitals brings, so the crystal may be unstable against one.", "The hull is built from a list of measured and predicted phases of these elements, in the same method. Most of those were relaxed by a learned potential and then loosely by DFT, which in a few left the potential's cell as it was.", "A label such as Na1 counts that element's sites, in the structure's order.", "The formation energy is relative to bcc Na, hcp Tb (taken without spin, though weak 5d moments would lower that metal by about 20 meV per atom in r²SCAN with 4f frozen), hcp Tm (taken without spin, though weak 5d moments would lower that metal by about 25 meV per atom in r²SCAN with 4f frozen) and orthorhombic S₈.", "Our list of phases has no other structure of this formula, so none was compared.", "Tb and Tm are calculated as trivalent, with their 4f electrons held in the core, so those moments and levels are left out. Their PAW files are pslibrary's, regenerated with an added f projector that was set by agreement with VASP.", "Holding 4f in the core leaves false steps in formation energy from one lanthanide to the next. The energy above the hull mostly cancels these steps. A frozen 4f shell overstates the lanthanides' contraction. In our r²SCAN tests against measured cells, insulators' volumes were typically 2% too large with Pr or Nd and 1 to 2% too small with Dy to Tm, against 0.5% too large with Y, La or Lu. Tm's empty 4f level may really lie below the conduction band, and narrow the gap.", "The gap in r²SCAN is usually too narrow, unless a real 4f level lies inside it."], "structure": {"cell": {"a": 6.867, "b": 11.895, "c": 7.001, "beta": 109.09}, "sites": [["Na", "2a", 0, 0, 0], ["Na", "4g", 0, 0.3332, 0], ["Tb", "4h", 0, 0.1666, 0.5], ["Tm", "2d", 0, 0.5, 0.5], ["S", "4i", 0.2473, 0, 0.7276], ["S", "8j", 0.2403, 0.3356, 0.728]], "relaxed_in": "r²SCAN", "before_relaxation": {"source": "a calculated one from the Alexandria database", "space_group": "C2/m", "cell": {"a": 6.893, "b": 11.94, "c": 7.066, "beta": 108.98}, "sites": [["Na", "2a", 0, 0, 0], ["Na", "4g", 0, 0.3332, 0], ["Tb", "4h", 0, 0.1666, 0.5], ["Tm", "2d", 0, 0.5, 0.5], ["S", "4i", 0.2464, 0, 0.726], ["S", "8j", 0.24, 0.3355, 0.7265]]}}, "values": {"formation_energy_eV_per_atom": -2.146, "energy_above_hull_meV_per_atom": 1, "band_gap_eV": 2.67, "gap_is_direct": false, "least_direct_gap_eV": 3.03, "density_g_per_cm3": 4.6, "volume_Å3_per_atom": 22.52, "magnetic_order_without_4f_moments": "none", "dimensions_of_bonding": 3, "is_polar": false, "nearest_neighbours_Å": {"Tm–S": 2.71, "Tb–S": 2.75, "Na–S": 2.9}, "neighbours": {"Na1": "6 S (4 at 2.90 and 2 at 2.94 Å) [NaS₆ octahedron, angles 85 to 95°]", "Na2": "6 S (4 at 2.90 and 2 at 2.94 Å) [NaS₆ octahedron, angles 85 to 95°]", "Tb": "6 S (2 at 2.75 and 4 at 2.76 Å) [TbS₆ octahedron, angles 86 to 93°]", "Tm": "6 S at 2.71 Å [TmS₆ octahedron]", "S1": "1 Tm at 2.71 Å, 2 Tb at 2.75 Å and 3 Na (2 at 2.90 and 1 at 2.94 Å)", "S2": "1 Tm at 2.71 Å, 2 Tb at 2.76 Å and 3 Na (2 at 2.90 and 1 at 2.94 Å)"}, "shortest_distances_of_other_pairs_Å": {"Tb–Tb": 3.96, "Na–Na": 3.96, "Tb–Tm": 3.96}, "lowest_mixture_of_other_formulas": [{"formula": "NaTbS2", "space_group": "R-3m", "share_of_atoms": 0.667, "formation_energy_eV_per_atom": -2.143, "structure_is_from": "the Materials Project"}, {"formula": "NaTmS2", "space_group": "R-3m", "share_of_atoms": 0.333, "formation_energy_eV_per_atom": -2.156, "structure_is_from": "the Materials Project"}], "energy_above_that_mixture_meV_per_atom": 1}, "notes_on_the_results": {"notes": ["Through its 6 S, each Na shares edges with 6 Na, 4 Tb and 2 Tm, and corners with 4 Tb and 2 Tm. Through its 6 S, Tb shares edges with 6 Na, 3 Tb and 3 Tm, and corners with 6 Na. Through its 6 S, Tm shares edges with 6 Na and 6 Tb, and corners with 6 Na.", "No moments survive from a start with parallel spins.", "The band gap is indirect, from Γ to the zone-boundary point k = (0.5, 0.5, −0.5). The least direct gap lies at a point near k = (0, 0.85, 0). Here k is in the reciprocal axes of the conventional cell."]}, "run_times": {"relaxation_and_ground_state": ["The learned potential PET-OMat, first guess at the structure, which DFT may not use (12 atoms): 8 s on 4 vCPUs (AMD EPYC).", "Our DFT code, r²SCAN single point, 2 runs (12 atoms): 19 s (36 k-points, spin-polarised) and 23 s (160 k-points) on 4 vCPUs (Intel Xeon).", "Our DFT code, r²SCAN relaxation (12 atoms, 36 k-points, 5 steps): 30 s on 4 vCPUs (Intel Xeon).", "Our DFT code, r²SCAN single point with band energies (12 atoms, 36 k-points, bands at 64 k-points): 12 s on 16 vCPUs (Intel Xeon).", "Our DFT code, r²SCAN single point with band energies, 2 runs (12 atoms, 36 k-points): 10 s (bands at 8 k-points) and 12 s (bands at 18 k-points) on 4 vCPUs (Intel Xeon).", "Together these used 10 vCPU-minutes."]}}